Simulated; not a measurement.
{"material": "amorphous SiO₂/largely crystalline HfO₂ with an oxide layer of 75% Ba and 25% Pb", "family": "dipole layers between amorphous silica and largely crystalline hafnia", "design": {"dopant": "Pb", "codopant": "Ba", "share": 75}, "added_cations_1e14_per_cm2": {"Ba": 5.44, "Pb": 1.81}, "method": "Learned potentials made this structure. NEP89 quenched the two films, and PET-MAD relaxed them, and then, with every mass set to 25 u, melted the middle of the stack at 5000 K, held it at 3200 K for 4.5 ps, cooled it to 1400 K in 9 ps and then to 100 K, and relaxed it. r²SCAN at 500 eV (PAW, Γ point, dipole correction) then relaxed it for up to 12 steps, towards 0.12 eV/Å. Atoms tagged 0 stayed where the potentials put them, and those tagged 2 moved as one body. The undoped stacks' and crystalline oxides' values were calculated beforehand in the DFT code, with the same PAW files. A threshold shift is the vacuum step of a blank, which is the same stack with a layer of HfO₂, less this stack's.", "check_against_measurements": "This method missed its check: for six elements, differences between mean shifts were 0.32 V off, where 0.25 was allowed and predicting no change gives 0.44. That supports a large change's direction, and not its size. The other quantities are unchecked. No measured shift was compared for Ba. No measured shift was compared for Pb.", "limits": "There is no silicon channel, gate metal or fixed charge, and the layer was put at the interface by hand. The potentials have no explicit long-range electrostatics. PET-MAD's energies favour large dipoles more than r²SCAN's do, so it probably exaggerates differences between layers. The slab's free faces can set its gap. The melt's height is fixed by an assumed volume for each oxide, which the added thickness mostly repeats.", "note": "This is one small glass. Its step scatters from glass to glass by 0.6 to 1.2 V, depending on the layer, so only the mean of many is a prediction. A state's shares are as the DFT code divides it among the atoms, and another division would give other shares.", "zero_of_the_shifts": "The blank only adds HfO₂ to HfO₂, which should shift nothing, yet its vacuum step lies 0.26 ± 0.05 V from that of the stack with no layer, for an unknown cause. So the zero of these shifts is unsure by about that much, and those from the blank were mostly more negative than the measured ones.", "threshold_shift_of_all_cells_V": {"mean": -1.368, "standard_error": 0.085, "cells": 128, "mean_from_the_stack_with_no_layer": -1.103}, "r2SCAN": {"vacuum_step_hafnia_less_silica_eV": -0.382, "slab_gap_eV": 3.914, "highest_filled_state_shares": {"Si": 0.0, "O": 0.88, "Hf": 0.02, "Ba": 0.11, "Pb": 0.0}, "lowest_empty_state_shares": {"Si": 0.01, "O": 0.46, "Hf": 0.43, "Ba": 0.08, "Pb": 0.02}, "threshold_shift_V": -1.098, "largest_force_left_eV_per_angstrom": 0.132, "dopants": {"Ba": {"effective_coordination_number": 5.4, "oxygen_bond_angstrom": 2.696, "share_of_its_oxygens_on_Si": 0.5, "share_of_its_oxygens_on_Hf": 0.58}, "Pb": {"effective_coordination_number": 3.33, "oxygen_bond_angstrom": 2.278, "share_of_its_oxygens_on_Si": 0.88, "share_of_its_oxygens_on_Hf": 0.12}}, "Si_O_Si_bridges": 43, "oxygens_on_one_Si": 10, "O_O_bonds": 0}, "structure_from_the_learned_potentials": {"cell_angstrom": [10.5, 10.5, 30.0], "elements": "Si O Si O O O O O O Si O O Si O O O Si O O O Si O O O Si O O O O O Si O Si Si Si Si Si Si O O O O O Si Si O O O Si O O Si O Si Si O O Si O Si O O O O Si O O O O O Si O O Hf O O O O O O O O Hf Hf O Hf O O Hf O O O O O O O O O Hf Hf Hf Hf Hf Hf Hf O Hf O O O O O Hf Hf Hf Hf O O O Hf O O O Hf O O O Hf O O O O O Hf Hf O O O O Hf O Hf O O O Ba Pb O O O Ba Ba O Pb O O Ba Ba Ba O", "tags": "0010100110000100011111110000010100001110001101101101011001100100011011102112212211121121212121122212121112211112112122112222112222121221121212211111111111111111", "positions_angstrom": [[4.132, 8.754, 6.065], [2.688, 8.373, 5.363], [9.972, 9.416, 12.051], [7.721, 10.191, 6.426], [9.841, 8.14, 11.128], [3.812, 10.216, 6.673], [1.936, 1.716, 6.184], [3.793, 3.402, 10.054], [5.661, 7.791, 11.26], [5.612, 3.394, 6.777], [0.353, 2.418, 8.273], [10.269, 0.332, 6.779], [8.254, 7.881, 8.601], [9.282, 2.74, 10.481], [8.756, 3.938, 8.036], [3.432, 5.638, 8.483], [9.342, 2.672, 8.867], [1.71, 1.837, 10.668], [2.738, 4.406, 12.489], [6.191, 2.887, 10.981], [4.071, 8.058, 11.388], [5.725, 5.347, 10.244], [7.951, 2.147, 12.744], [1.792, 6.082, 10.352], [0.407, 1.832, 6.735], [3.043, 1.366, 8.453], [9.001, 9.326, 8.583], [4.945, 4.82, 6.354], [0.233, 7.231, 5.685], [0.862, 6.252, 12.774], [9.237, 6.753, 6.123], [3.394, 6.927, 12.304], [8.638, 3.799, 6.409], [2.546, 6.866, 9.108], [3.883, 5.871, 6.928], [1.753, 7.31, 6.211], [2.208, 5.82, 11.994], [6.354, 2.507, 12.562], [4.127, 0.873, 10.663], [9.83, 2.774, 5.908], [2.514, 5.866, 6.033], [5.71, 3.415, 8.381], [0.072, 1.877, 12.68], [1.396, 1.111, 12.078], [7.04, 8.724, 6.207], [7.435, 6.128, 12.248], [1.017, 10.048, 11.973], [8.46, 1.379, 8.389], [5.363, 3.8, 9.918], [9.055, 0.178, 11.39], [4.424, 7.41, 6.953], [0.48, 3.359, 16.607], [5.634, 8.903, 5.403], [6.623, 6.52, 10.937], [9.179, 1.741, 11.776], [9.16, 6.843, 7.746], [8.917, 5.226, 5.696], [3.143, 1.936, 9.927], [7.737, 7.088, 9.886], [3.354, 1.25, 6.884], [6.888, 8.104, 7.729], [1.158, 3.852, 15.256], [7.098, 3.296, 6.112], [4.581, 2.198, 6.373], [8.854, 0.055, 7.539], [4.079, 9.401, 12.324], [5.535, 1.047, 12.848], [1.863, 7.658, 7.83], [9.362, 3.153, 16.344], [3.39, 8.044, 9.912], [4.14, 0.505, 12.217], [8.114, 7.74, 5.46], [9.098, 1.562, 24.582], [9.041, 3.273, 20.549], [5.4, 7.955, 15.961], [6.289, 1.559, 24.633], [9.099, 5.064, 24.58], [0.408, 7.121, 19.427], [1.359, 3.311, 22.821], [3.854, 8.56, 24.584], [8.482, 8.551, 20.761], [2.309, 8.23, 17.044], [4.2, 10.34, 20.573], [10.393, 10.309, 24.209], [2.702, 5.123, 21.02], [4.088, 3.253, 20.435], [3.849, 1.567, 24.578], [5.258, 8.656, 20.344], [7.726, 1.561, 23.11], [8.149, 0.141, 18.717], [3.89, 6.81, 22.624], [0.427, 4.679, 17.641], [9.105, 8.562, 24.583], [8.278, 6.302, 18.715], [5.367, 6.633, 18.581], [3.846, 5.064, 24.584], [6.288, 5.06, 24.634], [3.884, 3.318, 22.624], [6.458, 4.975, 19.121], [5.143, 6.811, 24.209], [9.214, 6.672, 20.472], [2.478, 5.062, 23.108], [8.712, 4.988, 17.139], [1.801, 8.573, 18.985], [4.005, 7.058, 16.977], [6.609, 3.311, 22.82], [10.396, 6.811, 24.205], [10.4, 4.851, 20.537], [2.912, 6.652, 18.929], [6.781, 4.741, 16.956], [3.022, 10.365, 18.889], [9.135, 3.31, 22.626], [4.257, 6.889, 20.494], [1.5, 5.18, 19.411], [7.726, 5.061, 23.109], [1.594, 1.393, 19.165], [9.138, 10.309, 22.625], [1.039, 5.062, 24.631], [2.412, 3.329, 19.161], [9.142, 0.004, 20.313], [1.039, 1.56, 24.637], [6.295, 8.562, 24.635], [6.612, 10.31, 22.817], [5.138, 3.311, 24.207], [5.212, 5.1, 20.757], [5.174, 1.503, 20.365], [6.614, 6.812, 22.823], [5.146, 10.309, 24.208], [1.362, 10.311, 22.821], [3.889, 10.308, 22.626], [2.693, 8.503, 20.882], [9.139, 6.812, 22.623], [10.399, 1.85, 20.117], [2.481, 8.562, 23.11], [2.475, 1.562, 23.11], [0.428, 10.025, 19.253], [7.861, 5.098, 20.98], [1.365, 6.813, 22.815], [3.541, 5.689, 15.723], [10.389, 3.31, 24.21], [8.85, 6.317, 15.758], [7.731, 8.561, 23.111], [1.046, 8.56, 24.632], [2.663, 1.495, 20.973], [8.004, 1.579, 21.052], [7.184, 8.529, 17.804], [9.698, 5.978, 11.256], [7.53, 10.468, 15.845], [9.528, 9.285, 13.597], [5.845, 3.537, 13.621], [6.698, 1.85, 17.466], [9.816, 0.554, 15.492], [5.146, 3.547, 18.756], [3.288, 3.634, 14.518], [8.089, 3.596, 18.856], [2.805, 1.154, 12.943], [6.845, 9.289, 13.921], [0.827, 6.661, 15.205], [6.373, 5.74, 14.615], [1.043, 1.974, 17.259]]}, "structure_after_r2SCAN": {"cell_angstrom": [10.5, 10.5, 30.0], "elements": "Si O Si O O O O O O Si O O Si O O O Si O O O Si O O O Si O O O O O Si O Si Si Si Si Si Si O O O O O Si Si O O O Si O O Si O Si Si O O Si O Si O O O O Si O O O O O Si O O Hf O O O O O O O O Hf Hf O Hf O O Hf O O O O O O O O O Hf Hf Hf Hf Hf Hf Hf O Hf O O O O O Hf Hf Hf Hf O O O Hf O O O Hf O O O Hf O O O O O Hf Hf O O O O Hf O Hf O O O Ba Pb O O O Ba Ba O Pb O O Ba Ba Ba O", "tags": "0010100110000100011111110000010100001110001101101101011001100100011011102112212211121121212121122212121112211112112122112222112222121221121212211111111111111111", "positions_angstrom": [[4.132, 8.754, 6.065], [2.688, 8.373, 5.363], [9.982, 9.437, 11.931], [7.721, 10.191, 6.426], [9.801, 8.116, 11.083], [3.812, 10.216, 6.673], [1.936, 1.716, 6.184], [3.775, 3.436, 10.03], [5.608, 7.686, 11.36], [5.612, 3.394, 6.777], [0.353, 2.418, 8.273], [10.269, 0.332, 6.779], [8.254, 7.881, 8.601], [9.26, 2.765, 10.475], [8.756, 3.938, 8.036], [3.432, 5.638, 8.483], [9.342, 2.672, 8.867], [1.698, 1.908, 10.654], [2.813, 4.513, 12.543], [6.141, 2.973, 11.078], [4.035, 8.078, 11.385], [5.692, 5.367, 10.165], [7.946, 2.117, 12.729], [1.789, 6.089, 10.338], [0.407, 1.832, 6.735], [3.043, 1.366, 8.453], [9.001, 9.326, 8.583], [4.945, 4.82, 6.354], [0.233, 7.231, 5.685], [0.749, 6.186, 12.684], [9.237, 6.753, 6.123], [3.262, 7.032, 12.322], [8.638, 3.799, 6.409], [2.546, 6.866, 9.108], [3.883, 5.871, 6.928], [1.753, 7.31, 6.211], [2.154, 5.854, 11.992], [6.341, 2.508, 12.649], [4.115, 0.923, 10.664], [9.83, 2.774, 5.908], [2.514, 5.866, 6.033], [5.71, 3.415, 8.381], [0.056, 1.837, 12.643], [1.391, 1.105, 12.022], [7.04, 8.724, 6.207], [7.43, 6.006, 12.174], [1.025, 10.054, 11.778], [8.46, 1.379, 8.389], [5.352, 3.804, 9.923], [9.045, 0.187, 11.284], [4.424, 7.41, 6.953], [-0.19, 3.904, 16.224], [5.634, 8.903, 5.403], [6.609, 6.482, 10.907], [9.159, 1.731, 11.745], [9.16, 6.843, 7.746], [8.917, 5.226, 5.696], [3.132, 1.969, 9.917], [7.684, 7.131, 9.881], [3.354, 1.25, 6.884], [6.888, 8.104, 7.729], [0.622, 4.246, 14.893], [7.098, 3.296, 6.112], [4.581, 2.198, 6.373], [8.854, 0.055, 7.539], [4.092, 9.434, 12.267], [5.524, 1.051, 12.84], [1.863, 7.658, 7.83], [8.72, 3.76, 15.88], [3.418, 8.039, 9.886], [4.131, 0.538, 12.218], [8.114, 7.74, 5.46], [8.481, 2.111, 24.18], [8.417, 3.812, 20.135], [4.864, 8.3, 15.581], [5.672, 2.108, 24.23], [8.482, 5.613, 24.178], [-0.198, 7.672, 19.024], [0.742, 3.86, 22.418], [3.237, 9.109, 24.181], [7.88, 9.1, 20.314], [1.759, 8.745, 16.637], [3.577, 10.869, 20.185], [9.776, 10.858, 23.807], [2.082, 5.702, 20.614], [3.504, 3.764, 20.033], [3.232, 2.116, 24.176], [4.633, 9.185, 19.92], [7.109, 2.11, 22.707], [7.532, 0.774, 18.319], [3.273, 7.359, 22.221], [-0.197, 5.265, 17.194], [8.488, 9.111, 24.181], [7.662, 6.866, 18.3], [4.747, 7.115, 18.215], [3.229, 5.613, 24.182], [5.671, 5.609, 24.231], [3.267, 3.866, 22.221], [5.862, 5.454, 18.724], [4.526, 7.36, 23.807], [8.608, 7.212, 20.057], [1.861, 5.611, 22.705], [8.075, 5.629, 16.687], [1.207, 9.118, 18.581], [3.44, 7.51, 16.612], [5.992, 3.86, 22.418], [9.779, 7.36, 23.802], [9.789, 5.392, 20.117], [2.298, 7.195, 18.535], [6.159, 5.303, 16.532], [2.402, 10.917, 18.491], [8.518, 3.859, 22.224], [3.636, 7.391, 20.107], [0.889, 5.72, 19.011], [7.109, 5.61, 22.707], [0.976, 1.937, 18.81], [8.521, 10.858, 22.223], [0.422, 5.61, 24.228], [1.826, 3.879, 18.749], [8.523, 0.575, 19.894], [0.422, 2.109, 24.234], [5.678, 9.111, 24.232], [5.995, 10.859, 22.415], [4.521, 3.86, 23.805], [4.598, 5.594, 20.35], [4.552, 2.027, 20.098], [5.997, 7.361, 22.42], [4.529, 10.858, 23.805], [0.745, 10.86, 22.419], [3.272, 10.857, 22.224], [2.078, 9.055, 20.478], [8.522, 7.361, 22.221], [9.791, 2.386, 19.756], [1.864, 9.111, 22.707], [1.858, 2.11, 22.708], [-0.188, 10.571, 18.799], [7.244, 5.633, 20.561], [0.748, 7.362, 22.413], [2.96, 6.053, 15.452], [9.772, 3.859, 23.807], [8.186, 6.972, 15.314], [7.114, 9.11, 22.708], [0.428, 9.108, 24.23], [2.035, 2.042, 20.576], [7.389, 2.141, 20.654], [6.479, 9.124, 17.588], [9.658, 5.913, 11.132], [7.258, 10.722, 15.505], [9.617, 9.35, 13.501], [5.884, 3.452, 13.809], [6.275, 2.472, 16.7], [9.51, 0.853, 15.325], [4.616, 3.975, 18.363], [2.742, 3.889, 14.705], [7.534, 4.158, 18.402], [2.768, 1.141, 12.923], [6.876, 9.144, 13.816], [0.267, 7.233, 14.874], [5.543, 5.924, 14.145], [0.346, 2.54, 16.939]]}, "run_times": ["melt and quench of 2 cells with the learned potential PET-MAD, 64 runs (160 atoms): 2,989 to 5,808 s each on 4 vCPUs (AMD EPYC, Intel Xeon).", "r²SCAN relaxation, 128 runs (160 atoms): 133 to 1,210 s each on 16 vCPUs (AMD EPYC, Intel Xeon).", "HSE06 single point, 4 runs (160 atoms): 426 to 1,100 s each on 16 vCPUs (AMD EPYC, Intel Xeon)."]}